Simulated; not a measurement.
{"formula": "Rb3BaNi2F9", "space_group": "P-3m1", "property": "refractive index and optical absorption", "method": {"name": "r²SCAN+U by independent particles, moved to HSE06's gap, without excitons, local fields, phonons or spin–orbit coupling", "program": "dft", "known_error": "We have no test on magnets, and in our tests on 54 other crystals with direct gaps over 1.2 eV, it missed the refractive index measured below the gap by 3% on average."}, "notes": ["In a magnet one shift for all transitions is crude, and those within an ion's own shell, which colour many such crystals, are missing.", "The onsets share the error of HSE06's gap. In our tests on 44 magnetic insulators of 3d metals, HSE06 missed the measured gap, mostly an edge of absorption, by 0.7 eV on average, and was usually too wide.", "Coordinates of k are in the reciprocal axes of the conventional cell.", "The remaining notes are on the crystal's structure and ground state.", "In our tests on five chlorides and bromides, the gap in r²SCAN with a U was up to 1.5 eV too narrow. We have tested no fluoride, whose gap may be several eV too narrow.", "r²SCAN+U can choose the wrong magnetic order, or give one to a crystal that really has none."], "structure": {"cell": {"a": 5.993, "c": 8.094}, "sites": [["Rb", "1a", 0, 0, 0], ["Rb", "2d", "1/3", "2/3", 0.275], ["Ba", "1b", 0, 0, 0.5], ["Ni", "2d", "1/3", "2/3", 0.8551], ["F", "3e", 0.5, 0, 0], ["F", "6i", 0.1784, 0.8216, 0.7121]], "relaxed_in": "r²SCAN+U (U = 2.4 eV on Ni)", "starting_structure": "a calculated one from the Alexandria database"}, "values": {"refractive_index_at_long_wavelengths": 1.5, "electronic_permittivity": 2.26, "refractive_index_at_589_nm": 1.51, "refractive_index_at_589_nm_by_polarisation": {"across c": 1.51, "along c": 1.52}, "birefringence_at_long_wavelengths": 0.013, "birefringence_at_589_nm": 0.014, "abbe_number": 77, "onset_of_direct_absorption_at_1_per_μm_eV": 6.63, "onset_above_band_gap_eV": 0.2, "onset_of_direct_absorption_at_10_per_μm_eV": 6.71, "direct_absorption_at_589_nm_per_μm": 0, "efficiency_of_an_ideal_solar_cell_0.5_μm_thick_by_direct_absorption_percent": 0.0}, "ground_state": {"method": "r²SCAN+U", "program": "dft", "energy_above_hull_meV_per_atom": 60, "magnetic_order": "antiferromagnetic"}, "notes_on_the_results": {"notes": ["Every transition is moved up by 1.06 eV, which makes the least direct gap 6.46 eV, as in HSE06. The band gap in HSE06 is 6.43 eV, and without phonons nothing is absorbed between the two.", "The transition across r²SCAN+U's least direct gap, at a point near k = (0.31, 0.28, 0), is forbidden or nearly so: its Kane energy 2|p|²/m is under 0.01 eV. No transition at that point up to 3.0 eV higher has a mean Kane energy of 1 eV.", "The polarisations' onsets lie close together: their spread, from where one reaches 1 per μm to where all do, is 0.03 eV.", "Up to 13 eV, the mean ε₂, smoothed by 0.1 eV, has 6 peaks, of which the lowest in energy and the most prominent are 0.98 at 6.8 eV, 0.82 at 8.2 eV, 1.1 at 9.1 eV and 1.7 at 11.4 eV."]}, "run_times": {"this_property": ["HSE06 single point with band energies (15 atoms, 36 k-points, bands at 4 k-points, spin-polarised): 1.7 min on 16 vCPUs (Intel Xeon).", "r²SCAN+U single point with independent-particle optics (15 atoms, 240 k-points, 135 bands, k·p interpolation between the k-points, spin-polarised): 79 s on 16 vCPUs (Intel Xeon).", "r²SCAN+U single point with independent-particle optics (15 atoms, 240 k-points, 1 k-point for the optics, 47 empty bands, spin-polarised): 63 s on 16 vCPUs (Intel Xeon).", "Together these used 65 vCPU-minutes."]}}